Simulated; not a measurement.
{"formula": "AgAuS3", "space_group": "P2_1/c", "property": "orbital make-up of the electronic states", "method": {"name": "r²SCAN, with Löwdin's projections of the states", "program": "our DFT code", "known_error": "In our tests on 61 crystals, our DFT code and VASP agreed within 0.05 eV on a centre and 1 point on a share nine times in ten, but another choice of orbitals often changes a share by 10 to 60% of itself, and typically moves a centre by 0.1 eV, or by 0.3 for an early metal's d and 0.7 for a metal's p."}, "notes": ["Our DFT code projects the states on free atoms' orbitals, made orthogonal by Löwdin's method, and our own script averages over energy, so counts and shares are approximate.", "A shell's centre is the mean energy of the middle 80% of its filled states, over all its element's atoms, and its marks are the means around their 10% and 90% points. Its count includes its share of the bonds, so a formally empty shell has one too.", "Energies are from the valence-band top, and states are counted down to −12 eV, or −17 for S 3p. A shell may have gaps between its marks, so its centre is a mean and needn't be a level. Weight in a distant band can pull a mark far out, and the centre too.", "The shares of the highest filled and the lowest empty state are means over any states that are degenerate with them. Those within 0.3 eV can differ, since a flatter band nearby can outweigh that state.", "The rest of the states lies in shells that aren't named, such as most elements' outer s, or in no orbital, as between the atoms. Most metals' empty p shells aren't projected on, so their neighbours' counts and shares take in part of that weight.", "These states are calculated without spin–orbit coupling, which would split Au 5d.", "The remaining notes are on the crystal's structure and ground state.", "r²SCAN puts Cu's and Ag's filled d levels too high, so such a compound's gap is typically 0.6 to 1.1 eV too narrow, and can close."], "values": {"filled_shells": {"Ag 4d": {"electrons_per_atom": 9.9, "centre_eV": -3.52, "lower_mark_eV": -4.9, "upper_mark_eV": -2.2}, "Au 5d": {"electrons_per_atom": 9.6, "centre_eV": -3.6, "lower_mark_eV": -5.7, "upper_mark_eV": -2.3}, "S 3p": {"electrons_per_atom": 4.3, "centre_eV": -4.17, "lower_mark_eV": -8.1, "upper_mark_eV": -0.9}}, "shares_within_0.3_eV_of_the_valence_band_top_percent": {"S 3p": 74, "Ag 4d": 12, "Au 5d": 6, "the rest": 8}, "shares_within_0.3_eV_of_the_conduction_band_bottom_percent": {"S 3p": 65, "Au 5d": 2, "Ag 4d": 2, "the rest": 30}, "shares_of_the_highest_filled_state_percent": {"S 3p": 79, "Ag 4d": 11, "Au 5d": 4, "the rest": 6}, "shares_of_the_lowest_empty_state_percent": {"S 3p": 67, "Ag 4d": 3, "Au 5d": 2, "the rest": 28}}, "structure": {"cell": {"a": 4.562, "b": 11.508, "c": 8.615, "beta": 93.28}, "sites": [["Ag", "4e", 0.2693, 0.1893, 0.4113], ["Au", "4e", 0.3365, 0.5883, 0.8085], ["S", "4e", 0.0098, 0.736, 0.8539], ["S", "4e", 0.2672, 0.6199, 0.4188], ["S", "4e", 0.339, 0.5635, 0.1915]], "relaxed_in": "r²SCAN", "starting_structure": "a calculated one from the Alexandria database"}, "ground_state": {"method": "r²SCAN", "program": "our DFT code", "energy_above_hull_meV_per_atom": 96, "magnetic_order": "none"}, "run_times": {"this_property": ["Our DFT code, r²SCAN single point with density of states (20 atoms, 54 k-points, 420-point k-mesh for the density of states): 49 s on 16 vCPUs (AMD EPYC)."]}}